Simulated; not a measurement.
{"formula": "GaVO4", "space_group": "Cmcm", "property": "surface energy and band edges", "of": {"face": "(0 1 0)", "termination": "half a plane of Ga, with 2 O at 0.17 Å beneath it as cut"}, "method": {"name": "r²SCAN on a slab, with HSE06 for the band edges that are marked so", "program": "dft", "known_error": "In our tests on ten faces, ionisation energies were on average 0.4 eV off in HSE06 and 0.8 in r²SCAN, and up to 1.1 and 1.7 too low (MgO), and seven faces' affinities 0.3 and 0.4 eV off on average, and up to 0.9 and 1.2; the surface energy is untested."}, "notes": ["The band edges are the crystal's own, and leave out the face's states in the gap.", "The cut leaves half of one plane on each side, and a face that ends in a whole plane can have very different values.", "The cut breaks 17.9 Ga–O (1.96 to 2.00 Å) bonds per nm², for the two new faces together.", "The slab is bare and stoichiometric. A learned potential (PET-OMat) chose its cut and starting positions, from which r²SCAN relaxed it, with its middle held. A reconstruction may have been missed.", "The remaining notes are on the crystal's structure and ground state.", "In our tests on thirteen oxides of pentavalent V, the gap in r²SCAN was from 13% narrower than the measured one to 30% wider, and more often wider."], "caution": "Some of these results are doubtful; see the notes after them.", "structure": {"cell": {"a": 5.576, "b": 8.194, "c": 6.017}, "sites": [["Ga", "4a", 0, 0, 0], ["V", "4c", 0, 0.3579, 0.25], ["O", "8f", 0, 0.238, 0.0297], ["O", "8g", 0.2338, 0.9794, 0.25]], "relaxed_in": "r²SCAN", "starting_structure": "a calculated one from the Alexandria database", "slab": {"atoms": 60, "thickness_A": 20.5, "surface_cell": {"a": 5.58, "b": 6.02, "gamma": 90.0}}}, "values": {"surface_energy_J_per_m2": 0.62, "ionisation_energy_eV": 8.79, "electron_affinity_eV": 5.23, "ionisation_energy_hse06_eV": 9.6, "electron_affinity_hse06_eV": 4.84, "gap_at_face_eV": 3.23, "filled_surface_states_above_valence_top_eV": 0.14, "empty_surface_states_below_conduction_bottom_eV": 0.19, "tensile_surface_stress_averaged_over_directions_N_per_m": -2.7, "outer_atoms_move_out_from_slab_middle_A": {"Ga": -1.13}}, "ground_state": {"method": "r²SCAN", "program": "dft", "energy_above_hull_meV_per_atom": 0, "magnetic_order": "none"}, "notes_on_the_results": {"notes": ["Relaxing moves Ga atoms by up to 1.9 Å, so the values are of a face that has rearranged, and may no longer end as it was cut."]}, "run_times": {"this_property": ["The learned potential PET-OMat, first guess at the structure, which DFT may not use (12 atoms): 10 s on 4 vCPUs (AMD EPYC).", "The learned potential PET-OMat, screening and relaxations of candidate slabs, 3 runs (at most 128 atoms): from 92 s (1 face) to 15 min (13 faces) on 16 vCPUs (AMD EPYC), summing to 19 min.", "r²SCAN relaxation in a fixed cell, 6 runs (cell with vacuum): from 15 s (36 atoms, 9 k-points, 6 steps) to 44 s (84 atoms, 8 k-points, 5 steps) on 16 vCPUs (AMD EPYC), summing to 2.9 min.", "r²SCAN single point, 7 runs (cell with vacuum): from 12 s (60 atoms, 6 k-points) to 43 s (96 atoms, 8 k-points) on 16 vCPUs (AMD EPYC), summing to 2.6 min.", "r²SCAN single point, 5 runs: from 8 s (12 atoms, 100 k-points) to 47 s (36 atoms, 16 k-points, cell with vacuum) on 4 vCPUs (AMD EPYC), summing to 97 s.", "r²SCAN single point with band energies, 3 runs (cell with vacuum): from 53 s (60 atoms, 16 k-points, bands at 22 k-points) to 88 s (84 atoms, 10 k-points, bands at 22 k-points) on 16 vCPUs (AMD EPYC), summing to 3.7 min.", "r²SCAN single point with band energies, 2 runs (12 atoms, bands at 1 k-point): 6 s (45 k-points) and 7 s (64 k-points) on 4 vCPUs (AMD EPYC).", "HSE06 single point with band energies (12 atoms, 45 k-points, bands at 3 k-points): 12 s on 16 vCPUs (AMD EPYC).", "HSE06 single point, 3 runs (6 k-points, cell with vacuum): from 3.6 min (36 atoms) to 33 min (60 atoms) on 16 vCPUs (AMD EPYC), summing to 54 min.", "Together these used 22 vCPU-hours.", "These runs were for 3 cuts of its faces together."]}}